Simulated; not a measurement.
{"material": "amorphous Sb₂₄Se₇₆", "nominal_atomic_percent": {"Sb": 24.0, "Se": 76.0}, "how_its_cells_were_made": "A learned potential (a NEP) cooled 6 melts of about 100 atoms (starting temperature 1200 K) at 0.7 K/ps, under 0.3 GPa, and another, PET-MAD, annealed them. VASP, in r²SCAN+rVV10 without spin, then relaxed each glass's atoms and volume at 0 K. The melts were cooled under a load, which was chosen to bring six trial glasses near their measured densities. So fast a quench leaves more disorder than a real glass has, and the composition may really crystallise or unmix.", "cell": "Number 3 of 5. One cell's values scatter about the glass's.", "atoms_in_the_cell": {"Sb": 24, "Se": 76}, "structure": {"method": "A learned potential's quench, last relaxed in r²SCAN+rVV10 by our DFT code.", "cubic_cell_side_angstrom": 14.421, "positions_angstrom": {"Sb": [[6.63, 10.14, 7.77], [6.45, 7.33, 10.4], [6.47, 3.62, 2.17], [8.32, 8.89, 4.01], [5.64, 7.13, 0.83], [13.55, 13.25, 14.33], [14.24, 6.92, 11.05], [4.29, 0.44, 14.19], [12.2, 10.21, 12.53], [12.06, 8.12, 4.74], [2.7, 0.87, 10.82], [9.68, 13.07, 13.39], [4.25, 13.3, 6.79], [3.09, 11.55, 12.54], [3.65, 9.38, 4.9], [5.08, 11.13, 1.58], [8.42, 0.98, 10.8], [10.67, 11.78, 5.63], [10.47, 7.31, 10.65], [11.48, 10.59, 1.85], [1.07, 12.17, 8.91], [14.19, 5.88, 0.54], [8.7, 0.41, 6.41], [12.67, 9.65, 8.39]], "Se": [[11.04, 2.38, 1.64], [5.06, 7.92, 7.69], [0.92, 4.5, 4.41], [0.79, 13.53, 11.15], [2.38, 13.05, 3.96], [5.08, 10.23, 13.56], [8.55, 6.8, 8.64], [5.17, 4.74, 4.13], [6.44, 13.87, 3.8], [2.69, 12.74, 0.37], [2.22, 1.83, 13.18], [10.64, 0.03, 4.84], [4.29, 6.7, 3.09], [10.4, 7.84, 2.75], [9.56, 4.25, 11.1], [13.93, 1.63, 9.35], [5.83, 10.72, 5.06], [10.93, 3.07, 8.11], [4.8, 11.7, 8.77], [11.19, 4.69, 2.08], [11.41, 4.59, 4.41], [11.55, 13.29, 1.58], [4.61, 13.6, 11.69], [13.13, 2.7, 7.38], [2.09, 11.41, 5.69], [8.4, 4.96, 13.07], [1.95, 2.7, 5.69], [4.31, 5.04, 12.26], [13.36, 2.99, 11.18], [9.94, 10.16, 13.81], [13.02, 10.47, 4.2], [13.94, 10.67, 0.22], [12.02, 12.93, 12.1], [8.42, 2.78, 3.79], [12.41, 6.44, 9.11], [8.58, 12.38, 7.29], [13.0, 12.3, 8.19], [1.95, 6.39, 5.25], [8.12, 4.5, 9.24], [5.34, 3.0, 11.34], [0.08, 9.53, 10.28], [5.0, 1.35, 3.98], [13.98, 1.12, 3.6], [1.64, 7.63, 0.03], [4.56, 4.22, 8.04], [3.35, 1.19, 2.33], [6.34, 2.05, 13.15], [2.03, 14.29, 7.75], [5.97, 2.54, 7.17], [7.15, 9.33, 1.51], [6.88, 9.78, 10.59], [3.16, 8.76, 8.87], [14.03, 7.34, 2.54], [2.34, 3.38, 7.85], [6.76, 13.38, 0.18], [12.86, 2.1, 0.2], [9.96, 1.37, 12.81], [10.26, 0.84, 8.59], [4.09, 4.61, 0.06], [7.79, 0.09, 1.96], [10.55, 9.87, 9.93], [0.31, 2.28, 1.73], [7.73, 5.82, 1.59], [0.55, 6.95, 7.06], [0.74, 4.41, 11.57], [0.14, 13.3, 3.18], [9.16, 11.35, 3.46], [9.11, 4.67, 4.99], [10.04, 9.0, 6.34], [7.99, 7.26, 12.62], [8.41, 12.86, 11.07], [2.04, 6.67, 8.88], [12.53, 7.16, 13.06], [2.24, 7.47, 12.23], [3.13, 9.54, 2.38], [5.75, 0.56, 8.42]]}}, "density": {"method": "The volume that VASP's r²SCAN+rVV10 gave after the learned potential's quench.", "known_error": "It was about 4% under the measured density in 32 chalcogenide glasses and films.", "g_per_cm3": 4.94}, "thermal_conductivity": {"method": "Calculated by the harmonic theory of Allen and Feldman, in r²SCAN+rVV10 without spin, by our plane-wave PAW DFT code. That relaxed the cell's atoms again at its volume, to 0.003 eV/Å, and found its force constants by perturbation theory, at 300 eV and Γ. They were interpolated to 4×4×4 wavevectors. The long-ranged forces of the Born charges are left out in this cell, where the filled and empty levels at that k-point, which may be a defect's, lie within 0.5 eV, and the levels there are smeared by 0.05 eV. A mode's diffusivity sums its couplings to the others by the heat flux, and we gave that sum's delta function a Gaussian's standard deviation of 0.34 meV, which is four spacings of the lower half of the modes. The modes have Bose–Einstein statistics, and the structure is frozen at every temperature. Anharmonicity, the long free paths of sound waves, any electrons' heat and a film's interfaces are left out.", "known_error": "It usually reads low, and it failed its check on changes. For about 35 chalcogenide glasses and films at room temperature, it gave a median of about 0.75 of the measured value, and 0.6 to 1.15 for eight in ten. Most bulk selenides read about 0.7, as did Ge₂Sb₂Te₅, the best-measured film, while one laboratory's films and two Te-rich glasses mostly read high. It followed the changes among bulk Ge–Ga–Se glasses, but among like tellurides it did worse than assuming none. Other temperatures are unchecked, and many such glasses soften or crystallise below 600 K.", "at_300_k_w_per_m_k": 0.147, "along_x_y_and_z_at_300_k_w_per_m_k": [0.14, 0.151, 0.152], "by_temperature_w_per_m_k": {"100 K": 0.137, "150 K": 0.143, "200 K": 0.146, "250 K": 0.147, "300 K": 0.147, "400 K": 0.148, "500 K": 0.149, "600 K": 0.149}}, "notes_on_the_results": {"remarks": ["One melt gave no relaxation. The relaxation stalled."]}, "run_times": ["r²SCAN+rVV10 relaxation, perturbation theory and Allen–Feldman sums in our DFT code (100 atoms): 930 s on 16 vCPUs (AMD EPYC)."]}